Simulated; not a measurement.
{"formula": "Sr3(BO3)P", "space_group": "P6_3/mmc", "property": "quasiparticle band gap", "method": {"name": "G₀W₀ from r²SCAN, without phonons or spin–orbit coupling, but for the values that name the coupling", "program": "dft", "known_error": "In our tests on 25 oxides such as SnO₂, CaO and LaAlO₃, G₀W₀ from r²SCAN missed 12 measured band gaps by 0.4 eV on average, either way, and lay 0.3 above 13 edges of absorption."}, "notes": ["For the gap with spin–orbit coupling, each band edge is moved as the coupling moves it in r²SCAN.", "Excitons absorb light below this gap: by some tens of meV in a covalent semiconductor, by up to several tenths of an eV in an oxide, and by 1 to 4 eV where molecular ions or separate groups, such as NO₂⁻ or VO₄³⁻, hold them.", "The DFT code gives the quasiparticle levels, and our own scripts extrapolate them in plane waves and k-points and interpolate them onto a denser mesh of k-points."], "caution": "Some of these results are doubtful; see the notes after them.", "structure": {"cell": {"a": 5.262, "c": 12.742}, "sites": [["Sr", "2b", 0, 0, 0.25], ["Sr", "4f", "1/3", "2/3", 0.6009], ["B", "2c", "1/3", "2/3", 0.25], ["P", "2a", 0, 0, 0], ["O", "6h", 0.4845, 0.969, 0.25]], "relaxed_in": "r²SCAN", "starting_structure": "a measured one from the Crystallography Open Database"}, "values": {"band_gap_eV": 3.51, "gap_type": "indirect", "valence_top_at": "M", "conduction_bottom_at": "Γ", "least_direct_gap_eV": 3.75, "least_direct_gap_at": "Γ", "numerical_error_eV": 0.06, "quasiparticle_weight_at_valence_top": 0.77, "quasiparticle_weight_at_conduction_bottom": 0.81, "gap_between_the_same_states_in_r²SCAN_eV": 2.57, "gap_between_the_same_states_with_bare_exchange_eV": 8.3, "band_gap_with_spin_orbit_eV": 3.51, "least_direct_gap_with_spin_orbit_eV": 3.74}, "ground_state": {"method": "r²SCAN", "program": "dft", "energy_above_hull_meV_per_atom": 0, "band_gap_eV": 2.57, "magnetic_order": "none"}, "notes_on_the_results": {"notes": ["In r²SCAN the valence-band top is at K, where G₀W₀'s band is too near its own top to tell which is higher.", "On 32 k-points, with the screening and the empty bands cut off at 100 eV, G₀W₀'s gap is an unconverged 3.42 eV. Extrapolating the mesh, from 18 and 32 points, changes that by 0.00 eV. Extrapolating the basis, by runs with harder PAW files and cutoffs of up to 260 eV on a coarser mesh, and by a remainder that is fitted to higher cutoffs in small cells, changes it by +0.09 eV. The numerical error is about ±0.06 eV, mostly from the basis.", "Spin–orbit coupling changes r²SCAN's gap by under 0.02 eV."]}, "run_times": {"this_property": ["G₀W₀@r²SCAN quasiparticle energies with their ground state (16 atoms, 18 k-points, 750 bands, 100 eV screening cutoff): 37 s on 4 vCPUs (AMD EPYC).", "G₀W₀@r²SCAN quasiparticle energies with their ground state (16 atoms, 32 k-points, 750 bands, 100 eV screening cutoff): 23 s on 16 vCPUs (AMD EPYC).", "G₀W₀@r²SCAN quasiparticle energies with their ground state, 3 runs (16 atoms, 4 k-points): from 13 s (750 bands, 100 eV screening cutoff) to 43 s (1,526 bands, 165 eV screening cutoff) on 4 vCPUs (AMD EPYC), summing to 80 s.", "G₀W₀@r²SCAN quasiparticle energies with their ground state (16 atoms, 4 k-points, 2,965 bands, 260 eV screening cutoff): 65 s on 16 vCPUs (Intel Xeon).", "r²SCAN single point with band energies (16 atoms, 50 k-points, bands at 4 k-points): 9 s on 4 vCPUs (AMD EPYC).", "r²SCAN+SOC single point with band energies (16 atoms, 50 k-points, with a search for the band edges over many further k-points): 12 s on 16 vCPUs (AMD EPYC).", "Together these used 35 vCPU-minutes."]}}